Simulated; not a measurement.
{"formula": "La8Zn2Sn", "space_group": "C2/m", "property": "orbital make-up of the electronic states", "method": {"name": "r²SCAN, with Löwdin's projections of the states", "program": "our DFT code", "known_error": "In our tests on 61 crystals, our DFT code and VASP agreed within 0.05 eV on a centre and 1 point on a share nine times in ten, but another choice of orbitals often changes a share by 10 to 60% of itself, and typically moves a centre by 0.1 eV, or by 0.3 for an early metal's d and 0.7 for a metal's p."}, "notes": ["Our DFT code projects the states on free atoms' orbitals, made orthogonal by Löwdin's method, and our own script averages over energy, so counts and shares are approximate.", "A shell's centre is the mean energy of the middle 80% of its filled states, over all its element's atoms, and its marks are the means around their 10% and 90% points. Its count includes its share of the bonds, so a formally empty shell has one too.", "In our tests against measurement (in arXiv:1505.05245 and arXiv:2007.11150), r²SCAN put the d states of Zn and Cd 1.6 to 3.2 eV too high.", "Energies are from the Fermi level, and states are counted down to −12 eV, or −17 for La 5d, Zn 3d, Sn 5s and Sn 5p. A shell may have gaps between its marks, so its centre is a mean and needn't be a level. Weight in a distant band can pull a mark far out, and the centre too.", "Densities of states are of both spins, and are converged to about 5%, except beside narrow peaks and in dips. Those at the Fermi level are averaged over about 0.1 eV, so beside a steep edge they take in its tail.", "The rest of the states lies in shells that aren't named, such as most elements' outer s, or in no orbital, as between the atoms. Most metals' empty p shells aren't projected on, so their neighbours' counts and shares take in part of that weight.", "The d shell of La is wide enough to take in part of the neighbours' states, so its weight in the filled states and at the Fermi level can be too high.", "The f shell of La is empty in the free atom, so its count is mixed in from other states, and its weight in the filled states and at the Fermi level depends much on the projection.", "These states are calculated without spin–orbit coupling, which would split Sn 5p."], "values": {"filled_shells": {"La 5d": {"electrons_per_atom": 2.4, "centre_eV": -1.15, "lower_mark_eV": -3.4, "upper_mark_eV": -0.2}, "La 4f": {"electrons_per_atom": 0.1, "centre_eV": -0.79, "lower_mark_eV": -2.7, "upper_mark_eV": -0.1}, "Zn 3d": {"electrons_per_atom": 9.9, "centre_eV": -7.18, "lower_mark_eV": -7.2, "upper_mark_eV": -7.1}, "Sn 5s": {"electrons_per_atom": 1.4, "centre_eV": -7.14, "lower_mark_eV": -7.3, "upper_mark_eV": -6.4}, "Sn 5p": {"electrons_per_atom": 2.8, "centre_eV": -1.95, "lower_mark_eV": -2.4, "upper_mark_eV": -0.8}}, "states_at_the_fermi_level_per_eV_per_atom": 0.94, "mean_states_per_eV_per_atom_in_ranges_from_the_fermi_level": {"−1.5 to 0 eV": 1.07, "−0.3 to 0 eV": 0.94, "0 to 0.3 eV": 1.05, "0 to 1.5 eV": 1.42}, "shares_at_the_fermi_level_percent": {"La 5d": 75, "La 4f": 9, "Sn 5p": 3, "the rest": 12}, "states_at_the_fermi_level_per_eV_per_atom_of_its_element": {"La 5d": 0.97, "La 4f": 0.11, "Zn 3d": 0.016, "Sn 5s": 0.028, "Sn 5p": 0.29}}, "structure": {"cell": {"a": 18.453, "b": 5.045, "c": 8.318, "beta": 116.36}, "sites": [["La", "4i", 0.0887, 0, 0.4622], ["La", "4i", 0.1791, 0, 0.9722], ["La", "4i", 0.3197, 0, 0.7178], ["La", "4i", 0.4635, 0, 0.2406], ["Zn", "4i", 0.3154, 0, 0.3372], ["Sn", "2a", 0, 0, 0]], "relaxed_in": "r²SCAN", "starting_structure": "a calculated one from the Alexandria database"}, "ground_state": {"method": "r²SCAN", "program": "our DFT code", "energy_above_hull_meV_per_atom": 36, "magnetic_order": "none"}, "notes_on_the_results": {"notes": ["Within 1.5 eV of the Fermi level the density of states, per eV and atom and averaged over about 0.1 eV, is highest (2.26) at the upper end of that range. Within 1.5 eV of the Fermi level it is lowest (0.88) at −0.30 eV."]}, "run_times": {"this_property": ["Our DFT code, r²SCAN single point with density of states (11 atoms, 320 k-points, 1,764-point k-mesh for the density of states): 2.1 min on 16 vCPUs (AMD EPYC)."]}}